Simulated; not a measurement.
{"formula": "C11H9N5S", "space_group": "P-1", "property": "refractive index and optical absorption", "method": {"name": "r²SCAN+rVV10 by independent particles, moved to HSE06's gap, without excitons, local fields, phonons or spin–orbit coupling", "program": "dft", "known_error": "In our tests on three crystals of molecules or rare-gas atoms the refractive index was 6 to 9% too high, partly because their relaxed cells are denser than the measured ones."}, "notes": ["Local fields, which are strong in a molecule or a molecular ion, would lower the index most along its bonds, and can halve the birefringence.", "The onsets rest on HSE06's gap, which is too narrow in such crystals, and leave out excitons, which lower a real edge and so take back much of that error, or reverse it. In our two tests, that gap lay 0.3 and 0.4 eV above the measured edge of absorption.", "Coordinates of k are in the reciprocal axes of the conventional cell."], "caution": "The crystal's structure or ground state is in some doubt; see the notes after the results.", "values": {"refractive_index_at_long_wavelengths": 1.91, "electronic_permittivity": 3.64, "refractive_index_at_589_nm": 2.05, "refractive_index_at_589_nm_by_polarisation": {"at 6° from a": 1.58, "at 39° from b": 2.01, "at 35° from c": 2.46}, "birefringence_at_long_wavelengths": 0.668, "birefringence_at_589_nm": 0.884, "abbe_number": null, "onset_of_direct_absorption_at_1_per_μm_eV": 2.54, "onset_above_band_gap_eV": 0.0, "onset_of_direct_absorption_at_10_per_μm_eV": 2.83, "direct_absorption_at_589_nm_per_μm": 0, "efficiency_of_an_ideal_solar_cell_0.5_μm_thick_by_direct_absorption_percent": 10.0}, "structure": {"cell": {"a": 6.665, "b": 7.62, "c": 11.279, "alpha": 91.15, "beta": 94.48, "gamma": 104.72}, "sites": [["C", "2i", 0.1027, 0.3201, 0.1751], ["C", "2i", 0.1666, 0.5197, 0.1857], ["C", "2i", 0.2214, 0.2986, 0.5863], ["C", "2i", 0.2246, 0.1937, 0.6841], ["C", "2i", 0.2629, 0.8019, 0.2716], ["C", "2i", 0.2748, 0.4885, 0.5998], ["C", "2i", 0.275, 0.6022, 0.4973], ["C", "2i", 0.2777, 0.2778, 0.7982], ["C", "2i", 0.28, 0.1681, 0.8981], ["C", "2i", 0.3299, 0.4676, 0.8132], ["C", "2i", 0.3306, 0.5714, 0.7138], ["H", "2i", 0.0234, 0.7319, 0.7686], ["H", "2i", 0.0498, 0.2787, 0.0829], ["H", "2i", 0.1787, 0.2345, 0.4982], ["H", "2i", 0.1854, 0.0471, 0.6733], ["H", "2i", 0.2298, 0.2607, 0.2052], ["H", "2i", 0.2664, 0.9107, 0.1001], ["H", "2i", 0.3281, 0.7491, 0.5109], ["H", "2i", 0.3669, 0.5315, 0.9017], ["H", "2i", 0.3765, 0.7185, 0.7237], ["N", "2i", 0.1854, 0.6299, 0.0984], ["N", "2i", 0.2132, 0.5217, 0.3948], ["N", "2i", 0.2148, 0.6165, 0.2941], ["N", "2i", 0.2433, 0.7997, 0.152], ["N", "2i", 0.2822, 0.0768, 0.9786], ["S", "2i", 0.3252, 0.9834, 0.3647]], "relaxed_in": "r²SCAN+rVV10", "starting_structure": "a measured one from the Crystallography Open Database"}, "ground_state": {"method": "r²SCAN+rVV10", "program": "dft", "energy_above_hull_meV_per_atom": 277, "magnetic_order": "none"}, "notes_on_the_results": {"notes": ["Every transition is moved up by 0.77 eV, which makes the least direct gap 2.54 eV, as in HSE06. That is also its band gap.", "The transition across r²SCAN+rVV10's least direct gap, at the zone-boundary point k = (−0.5, 0.5, 0.5), is forbidden or nearly so: its Kane energy 2|p|²/m is under 0.01 eV. The first transition at that point whose mean Kane energy is 1 eV or more lies 1.50 eV higher.", "Some polarisation reaches 1 per μm at 2.54 eV, and at 4.10 eV all of them do, a spread of 1.56 eV. The first polarisation lies at 21° from b and the last at 27° from b, 47° apart. In between, the strongest absorption falls back to 0.10 per μm, at 3.56 eV.", "Up to 10 eV, the mean ε₂, smoothed by 0.1 eV, has 7 peaks, of which the lowest in energy and the most prominent are 2.4 at 2.9 eV, 4.0 at 4.6 eV, 2.9 at 5.9 eV and 2.7 at 8.9 eV.", "The mean index rises by 0.3096 from 656 to 486 nm, for an Abbe number of 3.4, which doesn't count, since the crystal absorbs at or near those wavelengths.", "Sunlight (AM1.5G) offers 5.8 mA/cm² above the band gap of 2.54 eV, of which a film 500 nm thick on a mirror, with no reflection at its front, absorbs 4.9. With only the radiative loss of a perfect absorber with that gap, a film's efficiency would be 10.0%.", "The remaining notes are on the crystal's structure and ground state.", "Its volume ends 6% smaller than in the measured structure from which it began. The calculation leaves out thermal and zero-point expansion.", "In our tests on crystals of molecules, so narrow a gap in r²SCAN+rVV10 was typically 25 to 40% narrower than HSE06's, which may itself be too narrow."]}, "run_times": {"this_property": ["HSE06 single point with band energies (52 atoms, 18 k-points, bands at 8 k-points): 43 s on 32 vCPUs (Intel Xeon).", "r²SCAN+rVV10 single point with independent-particle optics (52 atoms, 32 k-points, 215 bands, k·p interpolation between the k-points): 32 s on 16 vCPUs (AMD EPYC).", "r²SCAN+rVV10 single point with independent-particle optics (52 atoms, 32 k-points, 1 k-point for the optics, 69 empty bands): 36 s on 16 vCPUs (AMD EPYC).", "Together these used 41 vCPU-minutes."]}}